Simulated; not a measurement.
{"formula": "MgCd2Se3", "space_group": "Imm2", "property": "surface energy and band edges", "of": {"face": "(1 3 2)", "terminations": ["MgCd2Se3, with MgCd2Se3 at 2.14 Å beneath it as cut", "MgCd2Se3, with MgCd2Se3 at 2.14 Å beneath it as cut"]}, "method": {"name": "r²SCAN+rVV10 on a slab, with HSE06 for the band edges that are marked so", "program": "dft", "known_error": "In our tests on ten faces, ionisation energies were on average 0.4 eV off in HSE06 and 0.8 in r²SCAN, and up to 1.1 and 1.7 too low (MgO), and seven faces' affinities 0.3 and 0.4 eV off on average, and up to 0.9 and 1.2; the surface energy is untested."}, "notes": ["The cut breaks 5.2 Cd–Se (2.64 to 2.65 Å) and 2.6 Mg–Se (2.56 to 2.57 Å) bonds per nm², for the two new faces together.", "The slab's two sides end in the same planes, but their atoms may lie differently, so its energy and stress are their means, and any pair of numbers has one for each.", "The slab is bare and stoichiometric. A learned potential (PET-OMat) chose its cut and starting positions, from which r²SCAN+rVV10 relaxed it, with its middle held. A reconstruction may have been missed.", "The remaining notes are on the crystal's structure and ground state.", "The gap in r²SCAN+rVV10 is typically 20 to 30% too narrow, by our tests."], "values": {"mean_surface_energy_J_per_m2": 0.53, "ionisation_energy_eV": [6.2, 6.18], "electron_affinity_eV": [4.51, 4.49], "ionisation_energy_hse06_eV": [6.48, 6.46], "electron_affinity_hse06_eV": [4.31, 4.3], "mean_tensile_surface_stress_averaged_over_directions_N_per_m": 0.2, "outer_atoms_move_out_from_slab_middle_A": [{"Se": 0.18, "Cd": -0.51, "Mg": -0.45}, {"Se": 0.18, "Cd": -0.49, "Mg": -0.47}]}, "structure": {"cell": {"a": 4.279, "b": 12.809, "c": 6.035}, "sites": [["Mg", "2a", 0, 0, 0], ["Cd", "4d", 0, 0.3343, 0.9967], ["Se", "2b", 0, 0.5, 0.7349], ["Se", "4d", 0, 0.1628, 0.7537]], "relaxed_in": "r²SCAN+rVV10", "starting_structure": "a calculated one from the Alexandria database", "slab": {"atoms": 48, "thickness_A": 17.1, "surface_cell": {"a": 7.4, "b": 10.47, "gamma": 90.1}}}, "ground_state": {"method": "r²SCAN+rVV10", "program": "dft", "energy_above_hull_meV_per_atom": 9, "magnetic_order": "none"}, "run_times": {"this_property": ["The learned potential PET-OMat, first guess at the structure, which DFT may not use (6 atoms): 6 s on 4 vCPUs (AMD EPYC).", "The learned potential PET-OMat, screening and relaxations of candidate slabs, 3 runs (at most 128 atoms): from 25 s (1 face) to 4.8 min (14 faces) on 16 vCPUs, summing to 6.0 min.", "r²SCAN+rVV10 relaxation in a fixed cell, 4 runs (cell with vacuum): from 33 s (12 atoms, 12 k-points, 4 steps) to 1.9 min (30 atoms, 6 k-points, 4 steps) on 4 vCPUs (Intel Xeon), summing to 5.7 min.", "r²SCAN+rVV10 relaxation in a fixed cell, 2 runs (48 atoms, 6 k-points, cell with vacuum, 4 steps): 50 to 69 s each on 16 vCPUs (AMD EPYC).", "r²SCAN+rVV10 single point, 10 runs: from 5 s (6 atoms, 96 k-points) to 1.9 min (30 atoms, 6 k-points, cell with vacuum) on 4 vCPUs, summing to 5.9 min.", "r²SCAN+rVV10 single point, 3 runs (cell with vacuum): from 20 s (30 atoms, 4 k-points) to 62 s (48 atoms, 6 k-points) on 16 vCPUs (AMD EPYC), summing to 2.1 min.", "r²SCAN+rVV10 single point with band energies, 3 runs: from 6 s (6 atoms, 48 k-points, bands at 1 k-point) to 93 s (18 atoms, 20 k-points, bands at 26 k-points, cell with vacuum) on 4 vCPUs, summing to 1.8 min.", "r²SCAN+rVV10 single point with band energies, 2 runs (48 atoms, cell with vacuum): 82 s (8 k-points, bands at 14 k-points) and 1.7 min (6 k-points, bands at 17 k-points) on 16 vCPUs (AMD EPYC).", "HSE06 single point (6 atoms, 72 k-points): 11 s on 16 vCPUs (AMD EPYC).", "HSE06 single point, 3 runs (cell with vacuum): from 62 s (12 atoms, 6 k-points) to 17 min (30 atoms, 4 k-points) on 16 vCPUs (AMD EPYC), summing to 24 min.", "Together these used 11 vCPU-hours.", "These runs were for 3 cuts of its faces together."]}}